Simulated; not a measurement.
{"formula": "PdCuAl", "space_group": "Cmcm", "property": "Bader charges", "method": {"name": "r²SCAN, with Bader's analysis of the density", "program": "our DFT code", "known_error": "In our tests on over 100 crystals, our DFT code's and VASP's mean charges of an element differed by 0.01 e in the median, and by about 0.3 e at most, in perchlorates, where our DFT code's match a calculation with all the electrons."}, "notes": ["A Bader charge is not an oxidation state: in a salt it's usually smaller, and in an alloy it also counts how the atoms share the space.", "Our own script averages the atoms' charges, and gives any maximum of the density on a bond between two like atoms of a non-metal or metalloid to those atoms.", "Electrons between the atoms, as in an electride, count as an atom's unless the density has a maximum there."], "structure": {"cell": {"a": 3.31, "b": 12.209, "c": 3.951}, "sites": [["Pd", "4c", 0, 0.0818, 0.25], ["Cu", "4c", 0, 0.7533, 0.25], ["Al", "4c", 0, 0.4079, 0.25]], "relaxed_in": "r²SCAN", "starting_structure": "a calculated one from the Alexandria database"}, "values": {"mean_charges_e": {"Pd": -1.48, "Cu": -0.33, "Al": 1.8}, "mean_basin_volumes_Å3": {"Pd": 20.1, "Cu": 13.3, "Al": 6.5}}, "ground_state": {"method": "r²SCAN", "program": "our DFT code", "energy_above_hull_meV_per_atom": 42, "magnetic_order": "none"}, "run_times": {"this_property": ["Our DFT code, r²SCAN single point with Bader charges (6 atoms, 1,050 k-points): 21 s on 4 vCPUs (AMD EPYC)."]}}